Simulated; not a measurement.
{"formula": "CuHg2InSe4", "space_group": "Cm", "property": "surface energy and work function", "of": {"face": "(1 0 0)", "terminations": ["2 Hg, with Se at 0.92 Å beneath it as cut", "2 Se, with Cu at 0.69 Å beneath it as cut"]}, "method": {"name": "r²SCAN+rVV10 on a slab", "program": "dft", "known_error": "In our r²SCAN tests, work functions were 0.2 eV too low on average and up to 0.7 (37 faces of 16 crystals), and five elements' mean surface energies within 21% of measurement; compounds' are untested."}, "notes": ["The surface stress is rough: in our test on one face of a metal, it went from 0.8 to 1.9 N/m with the mesh and the thickness.", "The cut breaks 6.6 Hg–Se (2.63 to 2.66 Å) bonds per nm², for the two new faces together.", "The slab's two sides differ, so its energy and stress are their means, and any pair of numbers is in the order of the terminations.", "The slab is bare and stoichiometric. A learned potential (PET-OMat) chose its cut and starting positions, from which r²SCAN+rVV10 relaxed it, with its middle held. A reconstruction may have been missed, and no other thickness was tried.", "The values leave out spin–orbit coupling.", "The remaining notes are on the crystal's structure and ground state.", "r²SCAN+rVV10 puts Cu's and Ag's filled d levels too high, so such a compound's gap is typically 0.6 to 1.1 eV too narrow, and can close."], "caution": "Some of these results are doubtful; see the notes after them.", "values": {"mean_surface_energy_J_per_m2": 0.55, "work_function_eV": [4.84, 6.19], "mean_tensile_surface_stress_averaged_over_directions_N_per_m": 0.8, "outer_atoms_move_out_from_slab_middle_A": [{"Hg": {"least": -0.81, "greatest": 1.91}}, {"Se": {"least": -0.07, "greatest": 0.09}}]}, "structure": {"cell": {"a": 15.661, "b": 4.196, "c": 7.25, "beta": 117.41}, "sites": [["Cu", "2a", 0, 0, 0], ["Hg", "2a", 0.2389, 0, 0.8703], ["Hg", "2a", 0.7381, 0, 0.4204], ["In", "2a", 0.4905, 0, 0.4642], ["Se", "2a", 0.0486, 0, 0.72], ["Se", "2a", 0.3045, 0, 0.2897], ["Se", "2a", 0.5506, 0, 0.184], ["Se", "2a", 0.8269, 0, 0.8231]], "relaxed_in": "r²SCAN+rVV10", "starting_structure": "a calculated one, made by putting other elements into a structure from the Materials Project or the Crystallography Open Database and relaxing it with the learned potential PET-OMat", "slab": {"atoms": 32, "thickness_A": 13.9, "surface_cell": {"a": 7.25, "b": 8.39, "gamma": 90.0}}}, "ground_state": {"method": "r²SCAN+rVV10", "program": "dft", "energy_above_hull_meV_per_atom": 32, "magnetic_order": "none"}, "notes_on_the_results": {"notes": ["Relaxing doubles the face's cell.", "It moves Hg atoms by up to 1.9 Å, so the values are of a face that has rearranged, and may no longer end as it was cut.", "Another cut of this face gives 0.53 J/m², as the mean of its two sides."]}, "run_times": {"this_property": ["The learned potential PET-OMat, first guess at the structure, which DFT may not use (8 atoms): 9 s on 4 vCPUs (AMD EPYC).", "The learned potential PET-OMat, screening and relaxations of candidate slabs, 3 runs (at most 112 atoms): from 47 s (1 face) to 4.6 min (14 faces) on 16 vCPUs (AMD EPYC), summing to 6.6 min.", "r²SCAN+rVV10 relaxation in a fixed cell (32 atoms, 25 k-points, cell with vacuum, 7 steps): 2.7 min on 16 vCPUs (AMD EPYC).", "r²SCAN+rVV10 single point, 2 runs: 93 s (16 atoms, 539 k-points) and 1.9 min (32 atoms, 49 k-points, cell with vacuum) on 16 vCPUs (AMD EPYC).", "r²SCAN+rVV10 single point with band energies (32 atoms, 49 k-points, bands at 20 k-points, cell with vacuum): 2.2 min on 16 vCPUs (AMD EPYC).", "r²SCAN+rVV10 relaxation in a fixed cell, 4 runs (cell with vacuum): from 48 s (16 atoms, 45 k-points, 6 steps) to 3.0 min (32 atoms, 25 k-points, 13 steps) on 16 vCPUs (AMD EPYC), summing to 8.1 min.", "r²SCAN+rVV10 single point, 6 runs: from 41 s (16 atoms, 91 k-points, cell with vacuum) to 2.1 min (16 atoms, 560 k-points) on 16 vCPUs (AMD EPYC), summing to 9.2 min.", "r²SCAN+rVV10 single point (16 atoms, 539 k-points): 8 s on one H100 GPU.", "r²SCAN+rVV10 single point with band energies, 2 runs (cell with vacuum): 56 s (16 atoms, 91 k-points, bands at 32 k-points) and 3.1 min (32 atoms, 49 k-points, bands at 20 k-points) on 16 vCPUs (AMD EPYC).", "Together these used 9.7 vCPU-hours and 8 s of an H100.", "These runs were for 5 cuts of its faces together."]}}